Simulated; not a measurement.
{"formula": "Mg2Ni2In3", "space_group": "C2/m", "property": "plasma frequency and Fermi velocity", "method": {"name": "r²SCAN", "program": "The DFT code and BoltzTraP2 26.3.1", "known_error": "In our tests on 28 metals, its plasma frequencies missed the measured ones by 13% in the median and were mostly too high, most of all in the magnets Fe and FeSn, at 1.7 and 2.6 times the measured."}, "notes": ["BoltzTraP2 interpolated the bands from 3289 irreducible k-points. The sums over the Fermi surface are at 300 K, without spin–orbit coupling. The plasma frequency is Drude's, unscreened. All electrons are taken to have one mean free path λ, which isn't calculated. Correlations that make electrons heavier are left out."], "values": {"plasma_frequency_eV": 5.05, "rms_fermi_velocity_1e5_m_per_s": 7.76, "resistivity_times_mean_free_path_1e-16_ohm_m2": 15.8, "lowest_plasma_frequency_eV": 3.91, "highest_plasma_frequency_eV": 6.23, "resistivity_times_mean_free_path_along_best_axis_1e-16_ohm_m2": 11.0, "resistivity_times_mean_free_path_along_worst_axis_1e-16_ohm_m2": 24.0}, "structure": {"cell": {"a": 9.693, "b": 4.185, "c": 6.939, "beta": 111.79}, "sites": [["Mg", "4i", 0.3415, 0, 0.1858], ["Ni", "4i", 0.3721, 0, 0.8072], ["In", "2a", 0, 0, 0], ["In", "4i", 0.1362, 0, 0.4593]], "relaxed_in": "r²SCAN", "starting_structure": "a calculated one from the Alexandria database"}, "ground_state": {"method": "r²SCAN", "program": "dft", "energy_above_hull_meV_per_atom": 29, "magnetic_order": "none"}, "notes_on_the_results": {"notes": ["The plasma frequency is 6.23 eV along b, 4.74 at 11° from the normal to the ab plane and 3.91 at 11° from a, with a root mean square of 5.05. On their own k-mesh, these sums have 0.30 states per eV and atom at the Fermi level.", "The resistivity times λ is 11.0 × 10⁻¹⁶ Ω m² along b, 17.3 at 11° from the normal to the ab plane and 24.0 at 11° from a, with a harmonic mean of 15.8."]}, "run_times": {"this_property": ["r²SCAN single point with band energies, 8 runs (7 atoms, 400 k-points): from 10 s (bands at 164 k-points) to 25 s (bands at 1,644 k-points) on 16 vCPUs (AMD EPYC), summing to 2.1 min.", "BoltzTraP2, band interpolation and Boltzmann transport, 3 runs (7 atoms, 4 bands): from 10 s (1,171 irreducible k-points) to 14 s (452 irreducible k-points) on 4 vCPUs, summing to 36 s.", "BoltzTraP2, band interpolation and Boltzmann transport (7 atoms, 4 bands, 3,289 irreducible k-points): 34 s on 32 vCPUs (Intel Xeon).", "Together these used 54 vCPU-minutes."]}}